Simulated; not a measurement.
{"formula": "Mo0.75V0.25O2", "space_group": "P4_2/mnm", "property": "random alloy", "of": {"alloy": "Mo1-xVxO2", "x": 0.25}, "method": {"name": "r²SCAN+U (U = 2.7 eV on Mo and 1 eV on V) on a special quasirandom cell of 60 atoms, at 0 K and without the entropy of mixing", "program": "The DFT code, and icet 4.0 for the arrangement", "known_error": "We have no test on such alloys, and in our tests on eight alloys of two metals, the mixing energy missed the measured or fitted one by 17 meV per atom on average, and by 48 in Cu–Au."}, "notes": ["In our tests on small cells of metals, the k-points left errors of up to 4 meV per atom in the mixing energy. That couldn't be checked here, and the error may be larger.", "r²SCAN+U can choose the wrong magnetic order for an end member, or give one to a crystal that really has none.", "The distances are means over each shared site's 6 nearest atoms.", "The formation energy is relative to Mo's fitted energy, V's fitted energy and O₂'s fitted energy."], "caution": "Some of these results are doubtful; see the notes after them.", "structure": {"cell": {"a": 4.606, "c": 3.147}, "sites": [[{"Mo": 0.75, "V": 0.25}, "2a", 0, 0, 0], ["O", "4f", 0.3018, 0.3018, 0]], "relaxed_in": "r²SCAN+U", "starting_structure": "one between the relaxed MoO2 and VO2, both begun in the structure of MoO2, which is a calculated one from the Materials Project"}, "values": {"mixing_energy_meV_per_atom": 9.5, "interaction_parameter_eV_per_shared_site": 0.152, "formation_energy_eV_per_atom": -2.144, "net_spin_moment_μB_per_atom": 0.58, "mean_sizes_of_spin_moments_in_atomic_spheres_μB": {"Mo": 1.17, "V": 1.09, "O": 0.06}, "density_g_per_cm3": 5.8, "volume_Å3_per_atom": 11.13, "volume_above_vegards_law_percent": 0.1, "mean_nearest_neighbour_distances_Å": {"Mo–O": 2.03, "V–O": 1.97}}, "ground_state": {"method": "r²SCAN+U", "program": "dft", "energy_above_hull_meV_per_atom": 12}, "notes_on_the_results": {"notes": ["The cell has no gap in r²SCAN+U, so HSE06 wasn't run.", "The cell's spins were started in the ferromagnetic order that was found for MoO2, but any on V as they lie in VO2, with its ions' orbitals filled as in the end members. No other start was tried, so a lower state may exist, and a real alloy's spins may be disordered. The mixing energy is taken from each end member's own lowest state, which for VO2 is ferromagnetic.", "The cell comes out as a metal with its U, which suits insulators: a U favours moments, and an order of charges or orbitals that would open a gap can be missed.", "A U can give moments to a compound with one d electron that really has none, as it does the metal SrVO₃, and VO₂, whose ions really pair. An end member here has similarly small moments, so the alloy's values may share that doubt.", "The structure is the supercell's average, in MoO2's symmetry, and the atoms lie up to 0.09 Å from its sites. A learned potential took the relaxation's first steps, and DFT finished it."]}, "run_times": {"this_property": ["r²SCAN+U single point, 32 runs: from 3 s (6 atoms, 72 k-points, spin-polarised, light settings) to 52 s (24 atoms, 324 k-points, spin-polarised) on 4 vCPUs, summing to 6.0 min.", "r²SCAN+U single point, 4 runs (spin-polarised): from 5 s (6 atoms, 1,296 k-points) to 19 s (24 atoms, 324 k-points) on 16 vCPUs (AMD EPYC), summing to 38 s.", "r²SCAN+U search for the lowest filling of the orbitals, 5 runs (spin-polarised, light settings): from 5 s to 1.7 min (both of those: 6 atoms, 54 k-points) on 4 vCPUs, summing to 3.1 min.", "r²SCAN+U relaxation, 3 runs (6 atoms, spin-polarised): from 12 s (512 k-points, 3 steps) to 19 s (192 k-points, 5 steps) on 4 vCPUs, summing to 50 s.", "r²SCAN+U relaxation, 4 runs (spin-polarised): from 8 s (12 atoms, 175 k-points, 7 steps) to 18 s (24 atoms, 128 k-points, 7 steps) on 16 vCPUs (AMD EPYC), summing to 48 s.", "r²SCAN+U single point with band energies, 2 runs (6 atoms, 1,296 k-points, spin-polarised): 13 s (bands at 15 k-points) and 33 s (bands at 282 k-points) on 4 vCPUs.", "The learned potential PET-OMat, first guess at the structure, which DFT may not use (6 atoms): 8 s on 4 vCPUs (Intel Xeon).", "r²SCAN+U single point, 22 runs: from 5 s (6 atoms, 300 k-points, light settings) to 28 s (12 atoms, 330 k-points, spin-polarised) on 4 vCPUs, summing to 5.0 min.", "r²SCAN+U single point, 9 runs (spin-polarised): from 8 s (12 atoms, 512 k-points) to 7.8 min (60 atoms, 168 k-points) on 16 vCPUs (AMD EPYC), summing to 9.9 min.", "r²SCAN+U relaxation, 3 runs (6 atoms): from 11 s (300 k-points, spin-polarised, 6 steps) to 12 s (300 k-points, 8 steps) on 4 vCPUs, summing to 34 s.", "r²SCAN+U relaxation, 4 runs (spin-polarised): from 12 s (12 atoms, 160 k-points, 6 steps) to 4.6 min (60 atoms, 60 k-points, 4 steps) on 16 vCPUs (AMD EPYC), summing to 5.9 min.", "r²SCAN+U single point with band energies, 2 runs (12 atoms, 330 k-points, spin-polarised): 10 s (bands at 34 k-points) and 13 s (bands at 197 k-points) on 16 vCPUs (AMD EPYC).", "r²SCAN+U single point with band energies (12 atoms, 330 k-points, bands at 7 k-points, spin-polarised): 28 s on 4 vCPUs (Intel Xeon).", "The learned potential PET-OMat, relaxations of the shaken end members, with the choice of their supercell (60 atoms): 22 s on 4 vCPUs (Intel Xeon).", "icet and the learned potential PET-OMat, search for a special quasirandom structure, and its relaxation to start DFT from (60 atoms): 22 s on 4 vCPUs (Intel Xeon).", "r²SCAN+U relaxation, unconverged (60 atoms, 60 k-points, spin-polarised, 6 steps): 10 min on 16 vCPUs (AMD EPYC).", "Together these used 8.6 vCPU-hours.", "Its runs, timed or not, include those on its pure end members."]}}